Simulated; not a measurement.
{"formula": "V2Fe3Rh3", "space_group": "Pmmm", "property": "optical response and colour of a metal", "method": {"name": "r²SCAN", "program": "dft", "known_error": "In our tests on 21 metals, its reflectance near 633 nm missed the measured one by 4 percentage points in the median, but by 19 to 28 in copper, TiN and AuAl₂, and in an earlier test by 38 in VN."}, "notes": ["The spectrum is that of independent particles, without local fields or spin–orbit coupling. The free electrons' damping isn't calculated, but taken as 0.1 eV. The transitions between bands are smeared by 0.1 eV, and their lifetimes, which would smooth peaks and dips, are left out.", "A reflectance is a flat surface's at normal incidence, and the colour is that of its mirror reflection in daylight. They and ε are means over polarisations. The film is free-standing and has that mean ε, and the sunlight is AM1.5G. The sphere is far smaller than the wavelength, and a value for a range is a mean over photon energy.", "These are the figures of the magnetic order that is given, and can change much with that order. The plasma energy and colour can be far off if the moments are false.", "The lowest plasmon is taken as the first energy at which ε₁ rises through zero with an ε₂ under 2, or under 5 if that zero is sharp. The strongest peak of energy loss can lie far higher. Over 8 eV ε₁ often grazes zero, so the plasmon can be many eV wide, and another zero could have counted. Its energy hasn't been tested against measurement.", "The remaining notes are on the crystal's structure and ground state.", "r²SCAN puts the magnetic metals Cr, Fe and Co too low in energy beside many of their compounds, so one that has been made can seem unstable, most of all where that element is among its competing phases.", "r²SCAN can give a metal moments that are too large, or that the real one lacks, and can choose the wrong order."], "values": {"unscreened_plasma_energy_of_free_electrons_eV": 4.15, "least_unscreened_plasma_energy_over_polarisations_eV": 3.77, "polarisation_of_plasmon_and_onset": "along b", "lowest_plasmon_eV": 10.77, "interband_onset_eV": null, "reflectance_percent": {"450 nm": 67, "550 nm": 67, "633 nm": 63, "650 nm": 63}, "permittivity_at_633_nm": {"ε1": 8.7, "ε2": 43}, "interband_ε2": {"0.5 eV": 55, "0.75 eV": 38, "1 eV": 30, "1.25 eV": 31, "1.5 eV": 37, "2 eV": 44, "3 eV": 23, "5 eV": 7.4}, "colour_CIELAB": {"L*": 85, "a*": -2, "b*": -1, "C*": 2}, "sunlight_absorbed_by_an_opaque_piece_percent": 37, "daylight_through_a_10_nm_film_percent": 9, "width_of_hyperbolic_range_eV": 0.0, "absorption_of_a_small_sphere_in_water_um2_per_um3": {"400 to 700 nm": 7.8, "700 to 1350 nm": 3.1}, "mean_interband_ε2_from_800_to_2500_nm": 36}, "structure": {"cell": {"a": 3.616, "b": 3.785, "c": 7.654}, "sites": [["V", "2q", 0, 0, 0.2517], ["Fe", "1b", 0.5, 0, 0], ["Fe", "1e", 0, 0.5, 0], ["Fe", "1g", 0, 0.5, 0.5], ["Rh", "1d", 0.5, 0, 0.5], ["Rh", "2t", 0.5, 0.5, 0.2436]], "relaxed_in": "r²SCAN", "starting_structure": "a calculated one from the Alexandria database"}, "ground_state": {"method": "r²SCAN", "program": "dft", "energy_above_hull_meV_per_atom": 42, "magnetic_order": "ferrimagnetic"}, "notes_on_the_results": {"notes": ["The free electrons' plasma energy is 4.15 eV (4.0 along a, 4.6 along b and 3.8 along c). The plasmon is given for light polarised along b, where the crystal conducts best. That polarisation's ε₁ first rises through zero at 0.82 eV, but with an ε₂ of 43 that is too damped to count as a plasmon. The lowest zero that is sharp, or has little loss, is the plasmon at 10.77 eV.", "Up to 8 eV, the mean ε₂ of the transitions between bands has a local peak of 45 at 2.1 eV. For light polarised along b, the ε₂ of the transitions between bands is already over 1 at 0.3 eV, the lowest energy that is looked at, so no onset is given. A clear window, in which it stays under 1 just above the plasmon, is looked for only where the plasmon lies under 5 eV.", "The absorption of a small sphere of it in water has no strong, clear peak between 0.5 and 5 eV, but rises to 63 μm² per μm³ by 5 eV. The sphere's plasmon needs ε₁ near −3.5 and a small ε₂.", "From 0.75 eV to 1.00 eV, ε₁ is negative for one polarisation and positive for another, and that is the widest of several such stretches. But to count as hyperbolic it has to be larger in size than ε₂ in both, and no such range is 0.05 eV wide. Within that stretch it comes nearest at 0.91 eV, where ε is 9.9 + 31i along a, 2.5 + 42i along b and −11 + 32i along c."]}, "run_times": {"this_property": ["r²SCAN single point with independent-particle optics (8 atoms, 880 k-points, 440-point k-mesh for the optics, 140 bands, k·p interpolation between the k-points, spin-polarised): 67 s on 16 vCPUs (AMD EPYC)."]}}